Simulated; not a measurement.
{"formula": "Ba2SrB6O12", "space_group": "R-3c", "property": "large polarons", "method": {"name": "r²SCAN, by Fröhlich's model and Feynman's solution of it, from the band masses, the Born charges and the vibrations at Γ", "program": "dft", "known_error": "In our tests on six simple semiconductors and halides, the electrons' coupling lay within 20% of the value that follows from measurements in five (listed by Devreese, arXiv:cond-mat/0004497) and was half of it in CuCl (whose measured phonon we took from memory), and holes, edges of d or f bands and compounds of Pb, Bi or Po weren't tested."}, "notes": ["Masses are in electron masses, at the polar phonons' energy from each band edge, and α is the Fröhlich coupling. The model leaves out short-range forces, which can trap a carrier whatever its α.", "Here k is in the reciprocal vectors of the cell that is given.", "The remaining notes are on the crystal's structure and ground state.", "The gap in r²SCAN is typically 20 to 30% too narrow, by our tests."], "caution": "Some of these results are doubtful; see the notes after them.", "structure": {"cell": {"a": 7.206, "c": 37.129}, "sites": [["Ba", "12c", 0, 0, 0.148], ["Sr", "6a", 0, 0, 0.25], ["B", "36f", 0.0398, 0.2146, 0.4599], ["O", "36f", 0.0063, 0.2612, 0.7954], ["O", "36f", 0.0381, 0.2077, 0.5412]], "relaxed_in": "r²SCAN", "starting_structure": "a guess, made by putting other elements into another crystal's structure, and relaxing or resizing it with learned potentials"}, "values": {"electron_frohlich_coupling": 3.2, "electron_polaron_binding_meV": 159, "electron_polaron_mass_m_e": 1.1, "hole_frohlich_coupling": 8.55, "hole_polaron_binding_meV": null, "hole_polaron_mass_m_e": null, "mean_longitudinal_polar_phonon_meV": 47}, "ground_state": {"method": "r²SCAN", "program": "dft", "energy_above_hull_meV_per_atom": 2, "magnetic_order": "none"}, "notes_on_the_results": {"notes": ["ε∞ is 2.67 and ε₀ is 6.87, and 1/ε∞ − 1/ε₀, as a mean over directions, is 0.229. The longitudinal polar modes that screen most lie between 18 and 186 meV. One mean stands for them only roughly.", "Electrons, at Γ: the conductivity mass is 0.56, and α uses ⟨√m⟩² = 0.57. Summed over the polar modes, α is 3.20, and with a mean phonon of 48 meV the length √(ħ/2mω) is 11.8 Å. The polaron is bound by 159 meV, and its mass is 1.1.", "Holes, at a point near k = (0.32, 0.33, 0.81): the conductivity mass is 2.9, and α uses ⟨√m⟩² = 3.8, over 2 bands. Summed over the polar modes, α is 8.55, and with a mean phonon of 45 meV the length √(ħ/2mω) is 4.7 Å. The polaron is bound by 482 meV, and its mass is 610. With the band's anisotropy, the coupling is taken to add to the polaron's mass as α = 11.27 would in a round band. The bands' mixing, which is left out, would make the polaron heavier. By direction and band, the masses run from about 1.3 to 62 or more, so one mass stands for them only roughly. The polaron's binding and mass count as no value, since so strongly coupled a carrier may well trap itself and hop, which a large polaron's model doesn't describe."]}, "run_times": {"this_property": ["r²SCAN DFPT Γ-point phonons, permittivity and Born charges with their ground state (42 atoms, 25 k-points, further k-points of its own for the field's response): 81 s on 16 vCPUs (AMD EPYC).", "r²SCAN single point with band energies, 2 runs (42 atoms, 25 k-points): 19 s (bands at 56 k-points) and 69 s (bands at 393 k-points) on 16 vCPUs (AMD EPYC).", "r²SCAN single point with band energies (42 atoms, 25 k-points, bands at 1 k-point): 23 s on 4 vCPUs (Intel Xeon).", "Together these used 47 vCPU-minutes."]}}